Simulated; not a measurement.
{"material": "amorphous P₀.₇Sc₀.₃O₂.₂ on GaN", "family": "amorphous insulators on GaN and silicon carbide", "design": {"channel": "GaN", "host": "P", "guest": "Sc", "share": 0.3, "nitrogen": 0}, "what": "one periodic stack of amorphous P₀.₇Sc₀.₃O₂.₂ and GaN(0001), with two interfaces", "formula": "Ga120Sc11H18N120O88P25", "method": "Quenched from the melt with the learned potential PET-MAD, and partly relaxed in r²SCAN with the channel's inner planes held. The barriers use this stack's line-up, HSE06 edges for the channel, and dielectric-dependent PBE0 edges for the vibrating glass. The channel is two mirrored halves, whose backs are capped with hydrogen and face each other across a gap.", "check_against_measurements": {"summary": "Barriers for holes were compared with 18 photoemission values from three groups, mostly of simple oxides on GaN. A change of insulator within one group's values was 0.63 eV off, against 1.03 eV for predicting no change, but among the metal oxides alone it was hardly better than predicting no change. Barriers for electrons failed the same check (1.6 eV off, no better than no change), and oxynitrides, the interface's own dipole and the other properties are unchecked.", "properties": {"barrier for holes": {"bar": "missed, with an error in a change of 0.63 eV, where 0.5 was allowed and predicting no change gives 1.03", "least_change_taken_as_resolved": "0.65 eV"}}, "failed": {"barrier for electrons": "an error in a change of 1.63 eV, against a bar of 0.50 and 1.60 for predicting no change"}}, "known_limit": "Against 12 measured cases on GaN and SiC, ten of this method's conduction edges were within about 0.8 eV, as often high as low. MgO's was about 3 eV too low, and that of an oxide of Al and Ti 1.5 eV too high. So a change in the barrier for electrons between insulators was no better than predicting none.", "caveats": ["By our own rule, a cell is partly crystallised if its cations' strongest Bragg peak is over half a perfect crystal's. Glassy ones have 0.15 to 0.4 of it, and some lie between.", "The hybrid's gaps of these glasses can miss those of real films by about 2 eV either way. Silica's is 9.9 eV against a measured 8.9 (Afanas'ev and Stesmans, 2000), and MgO's barriers on GaN are 2.3 eV for holes and 0.1 for electrons, against a measured 1.2 and 2.8 (Supardan and colleagues, 2019)."], "quench_ps": 13.8, "partly_crystallised": false, "strongest_bragg_peak_of_the_cations": 0.227, "barriers_ev": {"electrons": 4.035, "holes": 1.886}, "r2scan_gap_at_one_k_point_ev": 2.23, "largest_force_left_ev_angstrom": 0.123, "structure_from_learned_potential": {"lattice_angstrom": [[9.567, 5.524, 0.0], [-9.567, 5.524, 0.0], [0.0, 0.0, 48.753]], "sites_fractional": [["Ga", 0.9903, 0.4929, 0.574], ["Ga", 0.1661, 0.8258, 0.5794], ["Ga", 0.0009, 0.9983, 0.5747], ["Ga", 0.1657, 0.3368, 0.5744], ["Ga", 0.336, 0.6681, 0.5754], ["Ga", 0.3332, 0.1662, 0.5737], ["Ga", 0.4991, 0.5029, 0.5732], ["Ga", 0.6747, 0.8346, 0.5759], ["Ga", 0.5034, 0.0002, 0.5743], ["Ga", 0.6617, 0.3295, 0.5751], ["Ga", 0.8289, 0.6554, 0.578], ["Ga", 0.8336, 0.1658, 0.5732], ["N", 0.1639, 0.6612, 0.5632], ["N", 0.3325, 0.9978, 0.5624], ["N", 0.1655, 0.1684, 0.5629], ["N", 0.3311, 0.5008, 0.5618], ["N", 0.5061, 0.8316, 0.562], ["N", 0.4986, 0.3354, 0.5614], ["N", 0.6702, 0.6684, 0.5622], ["N", 0.8361, 0.0002, 0.5617], ["N", 0.6684, 0.1661, 0.5615], ["N", 0.8265, 0.4947, 0.5614], ["N", 0.9993, 0.828, 0.5645], ["N", 0.9988, 0.3314, 0.5613], ["Ga", 0.1666, 0.6668, 0.5229], ["Ga", 0.3327, 0.9989, 0.5226], ["Ga", 0.1664, 0.1669, 0.5222], ["Ga", 0.3331, 0.5007, 0.5219], ["Ga", 0.5013, 0.8328, 0.5223], ["Ga", 0.5003, 0.3338, 0.5218], ["Ga", 0.6682, 0.6677, 0.5224], ["Ga", 0.8332, 0.9994, 0.5219], ["Ga", 0.6666, 0.1666, 0.5218], ["Ga", 0.832, 0.4999, 0.5219], ["Ga", 0.0001, 0.8314, 0.5235], ["Ga", 0.9998, 0.3334, 0.5216], ["N", 0.0, 0.5, 0.5091], ["N", 0.1667, 0.8333, 0.5091], ["N", 0.0, 0.0, 0.5091], ["N", 0.1667, 0.3333, 0.5091], ["N", 0.3333, 0.6667, 0.5091], ["N", 0.3333, 0.1667, 0.5091], ["N", 0.5, 0.5, 0.5091], ["N", 0.6667, 0.8333, 0.5091], ["N", 0.5, 0.0, 0.5091], ["N", 0.6667, 0.3333, 0.5091], ["N", 0.8333, 0.6667, 0.5091], ["N", 0.8333, 0.1667, 0.5091], ["Ga", 0.0, 0.5, 0.469], ["Ga", 0.1667, 0.8333, 0.469], ["Ga", 0.0, 0.0, 0.469], ["Ga", 0.1667, 0.3333, 0.469], ["Ga", 0.3333, 0.6667, 0.469], ["Ga", 0.3333, 0.1667, 0.469], ["Ga", 0.5, 0.5, 0.469], ["Ga", 0.6667, 0.8333, 0.469], ["Ga", 0.5, 0.0, 0.469], ["Ga", 0.6667, 0.3333, 0.469], ["Ga", 0.8333, 0.6667, 0.469], ["Ga", 0.8333, 0.1667, 0.469], ["N", 0.1667, 0.6667, 0.4558], ["N", 0.3333, 1.0, 0.4558], ["N", 0.1667, 0.1667, 0.4558], ["N", 0.3333, 0.5, 0.4558], ["N", 0.5, 0.8333, 0.4558], ["N", 0.5, 0.3333, 0.4558], ["N", 0.6667, 0.6667, 0.4558], ["N", 0.8333, 1.0, 0.4558], ["N", 0.6667, 0.1667, 0.4558], ["N", 0.8333, 0.5, 0.4558], ["N", 0.0, 0.8333, 0.4558], ["N", 1.0, 0.3333, 0.4558], ["Ga", 0.1667, 0.6667, 0.4157], ["Ga", 0.3333, 1.0, 0.4157], ["Ga", 0.1667, 0.1667, 0.4157], ["Ga", 0.3333, 0.5, 0.4157], ["Ga", 0.5, 0.8333, 0.4157], ["Ga", 0.5, 0.3333, 0.4157], ["Ga", 0.6667, 0.6667, 0.4157], ["Ga", 0.8333, 1.0, 0.4157], ["Ga", 0.6667, 0.1667, 0.4157], ["Ga", 0.8333, 0.5, 0.4157], ["Ga", 0.0, 0.8333, 0.4157], ["Ga", 1.0, 0.3333, 0.4157], ["N", 0.0, 0.5, 0.4026], ["N", 0.1667, 0.8333, 0.4026], ["N", 0.0, 0.0, 0.4026], ["N", 0.1667, 0.3333, 0.4026], ["N", 0.3333, 0.6667, 0.4026], ["N", 0.3333, 0.1667, 0.4026], ["N", 0.5, 0.5, 0.4026], ["N", 0.6667, 0.8333, 0.4026], ["N", 0.5, 0.0, 0.4026], ["N", 0.6667, 0.3333, 0.4026], ["N", 0.8333, 0.6667, 0.4026], ["N", 0.8333, 0.1667, 0.4026], ["Ga", 0.0, 0.5, 0.3624], ["Ga", 0.1667, 0.8333, 0.3624], ["Ga", 0.0, 0.0, 0.3624], ["Ga", 0.1667, 0.3333, 0.3624], ["Ga", 0.3333, 0.6667, 0.3624], ["Ga", 0.3333, 0.1667, 0.3624], ["Ga", 0.5, 0.5, 0.3624], ["Ga", 0.6667, 0.8333, 0.3624], ["Ga", 0.5, 0.0, 0.3624], ["Ga", 0.6667, 0.3333, 0.3624], ["Ga", 0.8333, 0.6667, 0.3624], ["Ga", 0.8333, 0.1667, 0.3624], ["N", 0.1667, 0.6667, 0.3493], ["N", 0.3333, 1.0, 0.3493], ["N", 0.1667, 0.1667, 0.3493], ["N", 0.3333, 0.5, 0.3493], ["N", 0.5, 0.8333, 0.3493], ["N", 0.5, 0.3333, 0.3493], ["N", 0.6667, 0.6667, 0.3493], ["N", 0.8333, 1.0, 0.3493], ["N", 0.6667, 0.1667, 0.3493], ["N", 0.8333, 0.5, 0.3493], ["N", 0.0, 0.8333, 0.3493], ["N", 1.0, 0.3333, 0.3493], ["H", 0.3333, 1.0, 0.3284], ["H", 0.1667, 0.1667, 0.3284], ["H", 0.3333, 0.5, 0.3284], ["H", 0.5, 0.8333, 0.3284], ["H", 0.6667, 0.6667, 0.3284], ["H", 0.6667, 0.1667, 0.3284], ["H", 0.8333, 0.5, 0.3284], ["H", 0.0, 0.8333, 0.3284], ["H", 1.0, 0.3333, 0.3284], ["Ga", 0.005, 0.5029, 0.0019], ["Ga", 0.1662, 0.8334, 0.0015], ["Ga", 0.9954, 0.9949, 0.998], ["Ga", 0.1682, 0.3314, 0.0008], ["Ga", 0.3356, 0.6662, 0.0019], ["Ga", 0.3233, 0.1589, 0.9991], ["Ga", 0.5036, 0.5095, 0.9987], ["Ga", 0.6534, 0.8146, 0.9972], ["Ga", 0.5003, 0.0037, 0.0019], ["Ga", 0.6686, 0.3366, 0.0004], ["Ga", 0.8378, 0.667, 0.9988], ["Ga", 0.8307, 0.1619, 0.0029], ["N", 0.1692, 0.6677, 0.0145], ["N", 0.3331, 0.9991, 0.0136], ["N", 0.1617, 0.1626, 0.013], ["N", 0.3319, 0.4981, 0.0137], ["N", 0.5005, 0.8358, 0.0129], ["N", 0.4952, 0.3331, 0.0109], ["N", 0.6752, 0.6651, 0.0144], ["N", 0.8255, 0.9894, 0.0118], ["N", 0.6661, 0.1694, 0.0143], ["N", 0.8368, 0.4985, 0.0134], ["N", 0.0017, 0.8337, 0.0132], ["N", 0.0003, 0.3319, 0.0125], ["Ga", 0.1672, 0.6672, 0.054], ["Ga", 0.3332, 0.0, 0.0536], ["Ga", 0.1657, 0.1654, 0.053], ["Ga", 0.3338, 0.4996, 0.0535], ["Ga", 0.5014, 0.8339, 0.0532], ["Ga", 0.4991, 0.3338, 0.0522], ["Ga", 0.6682, 0.6668, 0.0533], ["Ga", 0.8321, 0.9965, 0.0524], ["Ga", 0.6666, 0.1676, 0.054], ["Ga", 0.8335, 0.5005, 0.0533], ["Ga", 0.9994, 0.8331, 0.053], ["Ga", 0.0006, 0.3335, 0.0534], ["N", 0.0, 0.5, 0.0664], ["N", 0.1667, 0.8333, 0.0664], ["N", 0.0, 0.0, 0.0664], ["N", 0.1667, 0.3333, 0.0664], ["N", 0.3333, 0.6667, 0.0664], ["N", 0.3333, 0.1667, 0.0664], ["N", 0.5, 0.5, 0.0664], ["N", 0.6667, 0.8333, 0.0664], ["N", 0.5, 0.0, 0.0664], ["N", 0.6667, 0.3333, 0.0664], ["N", 0.8333, 0.6667, 0.0664], ["N", 0.8333, 0.1667, 0.0664], ["Ga", 0.0, 0.5, 0.1065], ["Ga", 0.1667, 0.8333, 0.1065], ["Ga", 0.0, 0.0, 0.1065], ["Ga", 0.1667, 0.3333, 0.1065], ["Ga", 0.3333, 0.6667, 0.1065], ["Ga", 0.3333, 0.1667, 0.1065], ["Ga", 0.5, 0.5, 0.1065], ["Ga", 0.6667, 0.8333, 0.1065], ["Ga", 0.5, 0.0, 0.1065], ["Ga", 0.6667, 0.3333, 0.1065], ["Ga", 0.8333, 0.6667, 0.1065], ["Ga", 0.8333, 0.1667, 0.1065], ["N", 0.1667, 0.6667, 0.1197], ["N", 0.3333, 1.0, 0.1197], ["N", 0.1667, 0.1667, 0.1197], ["N", 0.3333, 0.5, 0.1197], ["N", 0.5, 0.8333, 0.1197], ["N", 0.5, 0.3333, 0.1197], ["N", 0.6667, 0.6667, 0.1197], ["N", 0.8333, 1.0, 0.1197], ["N", 0.6667, 0.1667, 0.1197], ["N", 0.8333, 0.5, 0.1197], ["N", 0.0, 0.8333, 0.1197], ["N", 1.0, 0.3333, 0.1197], ["Ga", 0.1667, 0.6667, 0.1598], ["Ga", 0.3333, 1.0, 0.1598], ["Ga", 0.1667, 0.1667, 0.1598], ["Ga", 0.3333, 0.5, 0.1598], ["Ga", 0.5, 0.8333, 0.1598], ["Ga", 0.5, 0.3333, 0.1598], ["Ga", 0.6667, 0.6667, 0.1598], ["Ga", 0.8333, 1.0, 0.1598], ["Ga", 0.6667, 0.1667, 0.1598], ["Ga", 0.8333, 0.5, 0.1598], ["Ga", 0.0, 0.8333, 0.1598], ["Ga", 1.0, 0.3333, 0.1598], ["N", 0.0, 0.5, 0.1729], ["N", 0.1667, 0.8333, 0.1729], ["N", 0.0, 0.0, 0.1729], ["N", 0.1667, 0.3333, 0.1729], ["N", 0.3333, 0.6667, 0.1729], ["N", 0.3333, 0.1667, 0.1729], ["N", 0.5, 0.5, 0.1729], ["N", 0.6667, 0.8333, 0.1729], ["N", 0.5, 0.0, 0.1729], ["N", 0.6667, 0.3333, 0.1729], ["N", 0.8333, 0.6667, 0.1729], ["N", 0.8333, 0.1667, 0.1729], ["Ga", 0.0, 0.5, 0.2131], ["Ga", 0.1667, 0.8333, 0.2131], ["Ga", 0.0, 0.0, 0.2131], ["Ga", 0.1667, 0.3333, 0.2131], ["Ga", 0.3333, 0.6667, 0.2131], ["Ga", 0.3333, 0.1667, 0.2131], ["Ga", 0.5, 0.5, 0.2131], ["Ga", 0.6667, 0.8333, 0.2131], ["Ga", 0.5, 0.0, 0.2131], ["Ga", 0.6667, 0.3333, 0.2131], ["Ga", 0.8333, 0.6667, 0.2131], ["Ga", 0.8333, 0.1667, 0.2131], ["N", 0.1667, 0.6667, 0.2262], ["N", 0.3333, 1.0, 0.2262], ["N", 0.1667, 0.1667, 0.2262], ["N", 0.3333, 0.5, 0.2262], ["N", 0.5, 0.8333, 0.2262], ["N", 0.5, 0.3333, 0.2262], ["N", 0.6667, 0.6667, 0.2262], ["N", 0.8333, 1.0, 0.2262], ["N", 0.6667, 0.1667, 0.2262], ["N", 0.8333, 0.5, 0.2262], ["N", 0.0, 0.8333, 0.2262], ["N", 1.0, 0.3333, 0.2262], ["H", 0.3333, 1.0, 0.2471], ["H", 0.1667, 0.1667, 0.2471], ["H", 0.3333, 0.5, 0.2471], ["H", 0.5, 0.8333, 0.2471], ["H", 0.6667, 0.6667, 0.2471], ["H", 0.6667, 0.1667, 0.2471], ["H", 0.8333, 0.5, 0.2471], ["H", 0.0, 0.8333, 0.2471], ["H", 1.0, 0.3333, 0.2471], ["O", 0.8736, 0.3429, 0.9249], ["O", 0.8018, 0.1485, 0.9652], ["O", 0.8776, 0.7591, 0.7116], ["O", 0.4958, 0.6015, 0.7762], ["P", 0.8575, 0.3145, 0.8544], ["Sc", 0.3191, 0.2336, 0.827], ["O", 0.6668, 0.7629, 0.701], ["O", 0.4591, 0.7857, 0.8949], ["O", 0.2552, 0.8684, 0.6136], ["O", 0.3935, 0.858, 0.6546], ["O", 0.9732, 0.0926, 0.85], ["P", 0.5147, 0.5641, 0.8078], ["O", 0.0413, 0.5488, 0.9626], ["P", 0.8258, 0.2154, 0.9082], ["P", 0.8804, 0.5786, 0.8747], ["O", 0.4886, 0.7249, 0.7362], ["O", 0.9991, 0.6702, 0.6093], ["O", 0.6817, 0.0864, 0.9207], ["O", 0.6194, 0.7058, 0.9103], ["O", 0.4729, 0.2136, 0.9044], ["Sc", 0.8862, 0.8721, 0.8644], ["O", 0.0257, 0.9879, 0.895], ["O", 0.2734, 0.3741, 0.8546], ["O", 0.8436, 0.648, 0.9624], ["O", 0.3454, 0.4048, 0.7018], ["P", 0.7351, 0.3245, 0.7612], ["O", 0.8644, 0.9808, 0.7258], ["Sc", 0.1251, 0.011, 0.933], ["P", 0.851, 0.1523, 0.6416], ["P", 0.5854, 0.7467, 0.7622], ["P", 0.662, 0.3295, 0.7159], ["O", 0.004, 0.9963, 0.6129], ["O", 0.4799, 0.527, 0.6108], ["O", 0.5253, 0.3723, 0.6418], ["O", 0.2787, 0.9648, 0.8994], ["O", 0.5276, 0.6496, 0.9733], ["O", 0.6696, 0.3451, 0.9622], ["P", 0.1267, 0.4183, 0.6397], ["P", 0.8027, 0.831, 0.7226], ["P", 0.2849, 0.3621, 0.9401], ["O", 0.4216, 0.3771, 0.9524], ["O", 0.0026, 0.988, 0.9612], ["O", 0.164, 0.4967, 0.7038], ["P", 0.9606, 0.5476, 0.6286], ["O", 0.5214, 0.9766, 0.8225], ["P", 0.372, 0.1027, 0.8845], ["O", 0.289, 0.1555, 0.8678], ["O", 0.7971, 0.3353, 0.7297], ["O", 0.8312, 0.4447, 0.8549], ["O", 0.7849, 0.2308, 0.8294], ["O", 0.2144, 0.2322, 0.9207], ["O", 0.7599, 0.2219, 0.8801], ["O", 0.8432, 0.1494, 0.611], ["O", 0.8656, 0.0234, 0.6507], ["Sc", 0.7984, 0.6389, 0.6768], ["O", 0.3227, 0.4947, 0.9241], ["O", 0.4825, 0.6022, 0.8679], ["O", 0.3498, 0.7028, 0.6129], ["P", 0.592, 0.5242, 0.6287], ["O", 0.3714, 0.0885, 0.8178], ["O", 0.4153, 0.6527, 0.6874], ["O", 0.9573, 0.9014, 0.8247], ["O", 0.4714, 0.0845, 0.8634], ["O", 0.5747, 0.1941, 0.7009], ["Sc", 0.2423, 0.7523, 0.8808], ["O", 0.6981, 0.4591, 0.6999], ["P", 0.9864, 0.0498, 0.8196], ["Sc", 0.4829, 0.2296, 0.9448], ["Sc", 0.7038, 0.068, 0.8013], ["P", 0.5685, 0.7471, 0.8848], ["O", 0.0022, 0.3509, 0.8613], ["O", 0.8798, 0.059, 0.8016], ["O", 0.9916, 0.2866, 0.6519], ["O", 0.2528, 0.5947, 0.861], ["O", 0.7123, 0.5449, 0.6095], ["O", 0.5894, 0.2425, 0.6089], ["Sc", 0.4745, 0.688, 0.9375], ["Sc", 0.5368, 0.0449, 0.6729], ["O", 0.0991, 0.5448, 0.6406], ["O", 0.1798, 0.3405, 0.9629], ["O", 0.7425, 0.8388, 0.613], ["O", 0.8158, 0.4417, 0.7794], ["O", 0.1822, 0.6847, 0.9212], ["O", 0.6126, 0.8708, 0.778], ["P", 0.2808, 0.4854, 0.6929], ["O", 0.6348, 0.8946, 0.9556], ["O", 0.7164, 0.7454, 0.7501], ["O", 0.5996, 0.3244, 0.7459], ["O", 0.8828, 0.544, 0.654], ["O", 0.6882, 0.8527, 0.8676], ["O", 0.9012, 0.4181, 0.6098], ["O", 0.8941, 0.8168, 0.6507], ["O", 0.1689, 0.8134, 0.9625], ["P", 0.1738, 0.6844, 0.9517], ["O", 0.5138, 0.9636, 0.611], ["O", 0.3855, 0.5755, 0.8213], ["O", 0.9284, 0.1656, 0.9054], ["O", 0.4633, 0.4088, 0.808], ["O", 0.8289, 0.6698, 0.8624], ["O", 0.6342, 0.6135, 0.6538], ["P", 0.4705, 0.2249, 0.6277], ["O", 0.1532, 0.3834, 0.6115], ["Sc", 0.8384, 0.4997, 0.9417], ["P", 0.6653, 0.0437, 0.9519], ["P", 0.3747, 0.8459, 0.6238], ["O", 0.6848, 0.1757, 0.7709], ["O", 0.4399, 0.1239, 0.6504], ["P", 0.4078, 0.996, 0.8349], ["O", 0.8123, 0.5268, 0.9025], ["O", 0.3076, 0.6881, 0.9635], ["O", 0.5496, 0.9087, 0.7003], ["O", 0.25, 0.4524, 0.6583], ["O", 0.2841, 0.8612, 0.8448], ["O", 0.0386, 0.6549, 0.8755], ["O", 0.1355, 0.1502, 0.8096], ["P", 0.3376, 0.5318, 0.8521], ["P", 0.8752, 0.9095, 0.631], ["O", 0.7334, 0.1482, 0.6572], ["Sc", 0.0932, 0.1902, 0.8827], ["P", 0.5271, 0.7665, 0.705], ["O", 0.3395, 0.1926, 0.6114], ["O", 0.5348, 0.0499, 0.9621], ["O", 0.3028, 0.1057, 0.9621], ["O", 0.6514, 0.6679, 0.8179]]}, "structure_after_r2scan": {"lattice_angstrom": [[9.567, 5.524, 0.0], [-9.567, 5.524, 0.0], [0.0, 0.0, 48.753]], "sites_fractional": [["Ga", 0.9914, 0.4953, 0.5743], ["Ga", 0.1658, 0.8257, 0.5806], ["Ga", 0.0019, 0.0012, 0.5743], ["Ga", 0.166, 0.3387, 0.5752], ["Ga", 0.3377, 0.6705, 0.5757], ["Ga", 0.3341, 0.1681, 0.574], ["Ga", 0.4995, 0.5047, 0.5731], ["Ga", 0.6751, 0.837, 0.5757], ["Ga", 0.5036, 0.0019, 0.5736], ["Ga", 0.6626, 0.3312, 0.5751], ["Ga", 0.8281, 0.6581, 0.5774], ["Ga", 0.8332, 0.167, 0.5736], ["N", 0.1652, 0.6629, 0.5635], ["N", 0.3322, 0.9993, 0.5626], ["N", 0.1672, 0.1713, 0.5629], ["N", 0.3311, 0.5022, 0.5621], ["N", 0.5066, 0.8331, 0.5617], ["N", 0.4997, 0.3373, 0.5615], ["N", 0.6699, 0.6703, 0.5619], ["N", 0.8366, 0.0027, 0.5615], ["N", 0.6692, 0.1685, 0.5614], ["N", 0.8276, 0.497, 0.5616], ["N", 0.0002, 0.8301, 0.5647], ["N", 0.9992, 0.3329, 0.5618], ["Ga", 0.1669, 0.6673, 0.5231], ["Ga", 0.3324, 0.9991, 0.5227], ["Ga", 0.1668, 0.1676, 0.5223], ["Ga", 0.3328, 0.5008, 0.5221], ["Ga", 0.5013, 0.8328, 0.5221], ["Ga", 0.5004, 0.3339, 0.5219], ["Ga", 0.6681, 0.6679, 0.5222], ["Ga", 0.8332, 0.9998, 0.5219], ["Ga", 0.6669, 0.167, 0.5218], ["Ga", 0.8321, 0.5, 0.522], ["Ga", 0.0005, 0.8317, 0.5236], ["Ga", 0.0001, 0.3335, 0.5219], ["N", 0.0, 0.5, 0.5091], ["N", 0.1667, 0.8333, 0.5091], ["N", 0.0, 0.0, 0.5091], ["N", 0.1667, 0.3333, 0.5091], ["N", 0.3333, 0.6667, 0.5091], ["N", 0.3333, 0.1667, 0.5091], ["N", 0.5, 0.5, 0.5091], ["N", 0.6667, 0.8333, 0.5091], ["N", 0.5, 0.0, 0.5091], ["N", 0.6667, 0.3333, 0.5091], ["N", 0.8333, 0.6667, 0.5091], ["N", 0.8333, 0.1667, 0.5091], ["Ga", 0.0, 0.5, 0.469], ["Ga", 0.1667, 0.8333, 0.469], ["Ga", 0.0, 0.0, 0.469], ["Ga", 0.1667, 0.3333, 0.469], ["Ga", 0.3333, 0.6667, 0.469], ["Ga", 0.3333, 0.1667, 0.469], ["Ga", 0.5, 0.5, 0.469], ["Ga", 0.6667, 0.8333, 0.469], ["Ga", 0.5, 0.0, 0.469], ["Ga", 0.6667, 0.3333, 0.469], ["Ga", 0.8333, 0.6667, 0.469], ["Ga", 0.8333, 0.1667, 0.469], ["N", 0.1667, 0.6667, 0.4558], ["N", 0.3333, 1.0, 0.4558], ["N", 0.1667, 0.1667, 0.4558], ["N", 0.3333, 0.5, 0.4558], ["N", 0.5, 0.8333, 0.4558], ["N", 0.5, 0.3333, 0.4558], ["N", 0.6667, 0.6667, 0.4558], ["N", 0.8333, 1.0, 0.4558], ["N", 0.6667, 0.1667, 0.4558], ["N", 0.8333, 0.5, 0.4558], ["N", 0.0, 0.8333, 0.4558], ["N", 1.0, 0.3333, 0.4558], ["Ga", 0.1667, 0.6667, 0.4157], ["Ga", 0.3333, 1.0, 0.4157], ["Ga", 0.1667, 0.1667, 0.4157], ["Ga", 0.3333, 0.5, 0.4157], ["Ga", 0.5, 0.8333, 0.4157], ["Ga", 0.5, 0.3333, 0.4157], ["Ga", 0.6667, 0.6667, 0.4157], ["Ga", 0.8333, 1.0, 0.4157], ["Ga", 0.6667, 0.1667, 0.4157], ["Ga", 0.8333, 0.5, 0.4157], ["Ga", 0.0, 0.8333, 0.4157], ["Ga", 1.0, 0.3333, 0.4157], ["N", 0.0, 0.5, 0.4026], ["N", 0.1667, 0.8333, 0.4026], ["N", 0.0, 0.0, 0.4026], ["N", 0.1667, 0.3333, 0.4026], ["N", 0.3333, 0.6667, 0.4026], ["N", 0.3333, 0.1667, 0.4026], ["N", 0.5, 0.5, 0.4026], ["N", 0.6667, 0.8333, 0.4026], ["N", 0.5, 0.0, 0.4026], ["N", 0.6667, 0.3333, 0.4026], ["N", 0.8333, 0.6667, 0.4026], ["N", 0.8333, 0.1667, 0.4026], ["Ga", 0.0, 0.5, 0.3624], ["Ga", 0.1667, 0.8333, 0.3624], ["Ga", 0.0, 0.0, 0.3624], ["Ga", 0.1667, 0.3333, 0.3624], ["Ga", 0.3333, 0.6667, 0.3624], ["Ga", 0.3333, 0.1667, 0.3624], ["Ga", 0.5, 0.5, 0.3624], ["Ga", 0.6667, 0.8333, 0.3624], ["Ga", 0.5, 0.0, 0.3624], ["Ga", 0.6667, 0.3333, 0.3624], ["Ga", 0.8333, 0.6667, 0.3624], ["Ga", 0.8333, 0.1667, 0.3624], ["N", 0.1667, 0.6667, 0.3493], ["N", 0.3333, 1.0, 0.3493], ["N", 0.1667, 0.1667, 0.3493], ["N", 0.3333, 0.5, 0.3493], ["N", 0.5, 0.8333, 0.3493], ["N", 0.5, 0.3333, 0.3493], ["N", 0.6667, 0.6667, 0.3493], ["N", 0.8333, 1.0, 0.3493], ["N", 0.6667, 0.1667, 0.3493], ["N", 0.8333, 0.5, 0.3493], ["N", 0.0, 0.8333, 0.3493], ["N", 1.0, 0.3333, 0.3493], ["H", 0.3333, 1.0, 0.3284], ["H", 0.1667, 0.1667, 0.3284], ["H", 0.3333, 0.5, 0.3284], ["H", 0.5, 0.8333, 0.3284], ["H", 0.6667, 0.6667, 0.3284], ["H", 0.6667, 0.1667, 0.3284], ["H", 0.8333, 0.5, 0.3284], ["H", 0.0, 0.8333, 0.3284], ["H", 1.0, 0.3333, 0.3284], ["Ga", 0.0044, 0.5039, 0.0016], ["Ga", 0.1651, 0.8342, 0.0014], ["Ga", 0.9941, 0.9956, 0.9979], ["Ga", 0.1657, 0.3317, 0.0009], ["Ga", 0.3353, 0.6673, 0.0015], ["Ga", 0.3212, 0.1594, 0.9993], ["Ga", 0.5002, 0.5086, 0.998], ["Ga", 0.6517, 0.8143, 0.998], ["Ga", 0.4989, 0.0051, 0.0019], ["Ga", 0.6676, 0.3378, 0.0004], ["Ga", 0.836, 0.6677, 0.9991], ["Ga", 0.8284, 0.162, 0.0024], ["N", 0.1683, 0.6684, 0.0144], ["N", 0.3317, 0.9996, 0.0137], ["N", 0.16, 0.1634, 0.0131], ["N", 0.33, 0.4985, 0.0136], ["N", 0.4992, 0.8374, 0.013], ["N", 0.4939, 0.3332, 0.0111], ["N", 0.6725, 0.6636, 0.0145], ["N", 0.824, 0.99, 0.0117], ["N", 0.665, 0.1702, 0.0144], ["N", 0.8366, 0.4993, 0.0134], ["N", 0.0009, 0.8347, 0.0132], ["N", 0.9978, 0.332, 0.0124], ["Ga", 0.1671, 0.6673, 0.0539], ["Ga", 0.333, 0.0, 0.0536], ["Ga", 0.1656, 0.1655, 0.053], ["Ga", 0.3337, 0.4997, 0.0533], ["Ga", 0.501, 0.8341, 0.0532], ["Ga", 0.4989, 0.334, 0.0521], ["Ga", 0.6678, 0.6664, 0.0533], ["Ga", 0.832, 0.9967, 0.0523], ["Ga", 0.6664, 0.1677, 0.0539], ["Ga", 0.8335, 0.5006, 0.0532], ["Ga", 0.9992, 0.8333, 0.0529], ["Ga", 0.0001, 0.3336, 0.0533], ["N", 0.0, 0.5, 0.0664], ["N", 0.1667, 0.8333, 0.0664], ["N", 0.0, 0.0, 0.0664], ["N", 0.1667, 0.3333, 0.0664], ["N", 0.3333, 0.6667, 0.0664], ["N", 0.3333, 0.1667, 0.0664], ["N", 0.5, 0.5, 0.0664], ["N", 0.6667, 0.8333, 0.0664], ["N", 0.5, 0.0, 0.0664], ["N", 0.6667, 0.3333, 0.0664], ["N", 0.8333, 0.6667, 0.0664], ["N", 0.8333, 0.1667, 0.0664], ["Ga", 0.0, 0.5, 0.1065], ["Ga", 0.1667, 0.8333, 0.1065], ["Ga", 0.0, 0.0, 0.1065], ["Ga", 0.1667, 0.3333, 0.1065], ["Ga", 0.3333, 0.6667, 0.1065], ["Ga", 0.3333, 0.1667, 0.1065], ["Ga", 0.5, 0.5, 0.1065], ["Ga", 0.6667, 0.8333, 0.1065], ["Ga", 0.5, 0.0, 0.1065], ["Ga", 0.6667, 0.3333, 0.1065], ["Ga", 0.8333, 0.6667, 0.1065], ["Ga", 0.8333, 0.1667, 0.1065], ["N", 0.1667, 0.6667, 0.1197], ["N", 0.3333, 1.0, 0.1197], ["N", 0.1667, 0.1667, 0.1197], ["N", 0.3333, 0.5, 0.1197], ["N", 0.5, 0.8333, 0.1197], ["N", 0.5, 0.3333, 0.1197], ["N", 0.6667, 0.6667, 0.1197], ["N", 0.8333, 1.0, 0.1197], ["N", 0.6667, 0.1667, 0.1197], ["N", 0.8333, 0.5, 0.1197], ["N", 0.0, 0.8333, 0.1197], ["N", 1.0, 0.3333, 0.1197], ["Ga", 0.1667, 0.6667, 0.1598], ["Ga", 0.3333, 1.0, 0.1598], ["Ga", 0.1667, 0.1667, 0.1598], ["Ga", 0.3333, 0.5, 0.1598], ["Ga", 0.5, 0.8333, 0.1598], ["Ga", 0.5, 0.3333, 0.1598], ["Ga", 0.6667, 0.6667, 0.1598], ["Ga", 0.8333, 1.0, 0.1598], ["Ga", 0.6667, 0.1667, 0.1598], ["Ga", 0.8333, 0.5, 0.1598], ["Ga", 0.0, 0.8333, 0.1598], ["Ga", 1.0, 0.3333, 0.1598], ["N", 0.0, 0.5, 0.1729], ["N", 0.1667, 0.8333, 0.1729], ["N", 0.0, 0.0, 0.1729], ["N", 0.1667, 0.3333, 0.1729], ["N", 0.3333, 0.6667, 0.1729], ["N", 0.3333, 0.1667, 0.1729], ["N", 0.5, 0.5, 0.1729], ["N", 0.6667, 0.8333, 0.1729], ["N", 0.5, 0.0, 0.1729], ["N", 0.6667, 0.3333, 0.1729], ["N", 0.8333, 0.6667, 0.1729], ["N", 0.8333, 0.1667, 0.1729], ["Ga", 0.0, 0.5, 0.2131], ["Ga", 0.1667, 0.8333, 0.2131], ["Ga", 0.0, 0.0, 0.2131], ["Ga", 0.1667, 0.3333, 0.2131], ["Ga", 0.3333, 0.6667, 0.2131], ["Ga", 0.3333, 0.1667, 0.2131], ["Ga", 0.5, 0.5, 0.2131], ["Ga", 0.6667, 0.8333, 0.2131], ["Ga", 0.5, 0.0, 0.2131], ["Ga", 0.6667, 0.3333, 0.2131], ["Ga", 0.8333, 0.6667, 0.2131], ["Ga", 0.8333, 0.1667, 0.2131], ["N", 0.1667, 0.6667, 0.2262], ["N", 0.3333, 1.0, 0.2262], ["N", 0.1667, 0.1667, 0.2262], ["N", 0.3333, 0.5, 0.2262], ["N", 0.5, 0.8333, 0.2262], ["N", 0.5, 0.3333, 0.2262], ["N", 0.6667, 0.6667, 0.2262], ["N", 0.8333, 1.0, 0.2262], ["N", 0.6667, 0.1667, 0.2262], ["N", 0.8333, 0.5, 0.2262], ["N", 0.0, 0.8333, 0.2262], ["N", 1.0, 0.3333, 0.2262], ["H", 0.3333, 1.0, 0.2471], ["H", 0.1667, 0.1667, 0.2471], ["H", 0.3333, 0.5, 0.2471], ["H", 0.5, 0.8333, 0.2471], ["H", 0.6667, 0.6667, 0.2471], ["H", 0.6667, 0.1667, 0.2471], ["H", 0.8333, 0.5, 0.2471], ["H", 0.0, 0.8333, 0.2471], ["H", 1.0, 0.3333, 0.2471], ["O", 0.8697, 0.3456, 0.9252], ["O", 0.7945, 0.1507, 0.965], ["O", 0.8401, 0.7913, 0.7066], ["O", 0.4991, 0.6202, 0.778], ["P", 0.8845, 0.3302, 0.8561], ["Sc", 0.3326, 0.2504, 0.828], ["O", 0.6113, 0.7778, 0.7009], ["O", 0.4712, 0.7934, 0.8967], ["O", 0.2653, 0.8769, 0.6142], ["O", 0.4116, 0.8708, 0.6542], ["O", 0.9773, 0.0997, 0.8495], ["P", 0.524, 0.5843, 0.8092], ["O", 0.0399, 0.5531, 0.9622], ["P", 0.8232, 0.2185, 0.9085], ["P", 0.9097, 0.6044, 0.8738], ["O", 0.4573, 0.7381, 0.7413], ["O", 0.0099, 0.6794, 0.6097], ["O", 0.6731, 0.0956, 0.9204], ["O", 0.6223, 0.7035, 0.9122], ["O", 0.4768, 0.2351, 0.9056], ["Sc", 0.8972, 0.8813, 0.864], ["O", 0.0297, 0.9974, 0.8949], ["O", 0.2809, 0.3855, 0.8551], ["O", 0.8404, 0.6506, 0.9628], ["O", 0.3611, 0.4405, 0.7047], ["P", 0.7608, 0.3559, 0.7608], ["O", 0.8134, 0.0037, 0.7213], ["Sc", 0.123, 0.0174, 0.9329], ["P", 0.8481, 0.1555, 0.6422], ["P", 0.5728, 0.7657, 0.7638], ["P", 0.6771, 0.355, 0.7162], ["O", 0.0065, 0.0101, 0.6123], ["O", 0.4844, 0.5338, 0.6106], ["O", 0.531, 0.3822, 0.642], ["O", 0.2941, 0.982, 0.9], ["O", 0.5264, 0.6562, 0.974], ["O", 0.6677, 0.3505, 0.9624], ["P", 0.1275, 0.4205, 0.6408], ["P", 0.7596, 0.8546, 0.7187], ["P", 0.28, 0.3674, 0.9411], ["O", 0.4134, 0.3803, 0.9549], ["O", 0.9998, 0.9921, 0.9611], ["O", 0.1208, 0.4436, 0.705], ["P", 0.9685, 0.5564, 0.6289], ["O", 0.5644, 0.0244, 0.8252], ["P", 0.3823, 0.1219, 0.8853], ["O", 0.2958, 0.1675, 0.8681], ["O", 0.8155, 0.3641, 0.7288], ["O", 0.8707, 0.4667, 0.856], ["O", 0.8321, 0.2601, 0.8291], ["O", 0.2124, 0.2394, 0.9214], ["O", 0.7701, 0.2332, 0.8792], ["O", 0.8393, 0.1556, 0.6116], ["O", 0.8654, 0.0271, 0.6506], ["Sc", 0.8051, 0.655, 0.6758], ["O", 0.3213, 0.5005, 0.9252], ["O", 0.4901, 0.6089, 0.8694], ["O", 0.3577, 0.7103, 0.6131], ["P", 0.597, 0.5335, 0.6286], ["O", 0.3921, 0.1093, 0.8192], ["O", 0.3507, 0.6612, 0.6942], ["O", 0.975, 0.9131, 0.8247], ["O", 0.4904, 0.1134, 0.8652], ["O", 0.5886, 0.2209, 0.7011], ["Sc", 0.2645, 0.7742, 0.8815], ["O", 0.7089, 0.4844, 0.7006], ["P", 0.0001, 0.0597, 0.8195], ["Sc", 0.48, 0.2351, 0.9458], ["Sc", 0.7319, 0.0964, 0.8009], ["P", 0.5785, 0.7511, 0.8866], ["O", 0.0211, 0.3542, 0.867], ["O", 0.8954, 0.0664, 0.8003], ["O", 0.989, 0.2899, 0.6522], ["O", 0.2612, 0.6053, 0.8633], ["O", 0.7187, 0.5548, 0.6099], ["O", 0.5945, 0.2507, 0.6095], ["Sc", 0.4751, 0.6943, 0.9379], ["Sc", 0.5354, 0.0583, 0.6754], ["O", 0.104, 0.5498, 0.6411], ["O", 0.1714, 0.3449, 0.9632], ["O", 0.7457, 0.8452, 0.6125], ["O", 0.8441, 0.4767, 0.7779], ["O", 0.1847, 0.6927, 0.9209], ["O", 0.6087, 0.8902, 0.7804], ["P", 0.2609, 0.4818, 0.6959], ["O", 0.6267, 0.8996, 0.9544], ["O", 0.6974, 0.7706, 0.7476], ["O", 0.6198, 0.3498, 0.7467], ["O", 0.8898, 0.554, 0.654], ["O", 0.699, 0.857, 0.8699], ["O", 0.9071, 0.4268, 0.6102], ["O", 0.9023, 0.8251, 0.6488], ["O", 0.167, 0.8164, 0.9626], ["P", 0.1731, 0.6889, 0.9514], ["O", 0.5229, 0.9714, 0.6101], ["O", 0.3939, 0.5925, 0.8231], ["O", 0.9184, 0.1592, 0.907], ["O", 0.4765, 0.4298, 0.8095], ["O", 0.8363, 0.6753, 0.8615], ["O", 0.6382, 0.6241, 0.6536], ["P", 0.4756, 0.2343, 0.628], ["O", 0.1575, 0.3859, 0.6127], ["Sc", 0.8398, 0.5059, 0.9417], ["P", 0.6579, 0.0485, 0.9513], ["P", 0.3863, 0.8553, 0.6237], ["O", 0.7164, 0.2098, 0.7712], ["O", 0.4435, 0.1342, 0.651], ["P", 0.4392, 0.0258, 0.8365], ["O", 0.8584, 0.5602, 0.9029], ["O", 0.3056, 0.6915, 0.9636], ["O", 0.4876, 0.9167, 0.7065], ["O", 0.2468, 0.4552, 0.6606], ["O", 0.3257, 0.8832, 0.8457], ["O", 0.0664, 0.6981, 0.872], ["O", 0.15, 0.1643, 0.8106], ["P", 0.3452, 0.543, 0.8536], ["P", 0.8788, 0.9184, 0.6302], ["O", 0.7304, 0.1476, 0.6584], ["Sc", 0.089, 0.2023, 0.883], ["P", 0.474, 0.7765, 0.7096], ["O", 0.3448, 0.2013, 0.6115], ["O", 0.5291, 0.0554, 0.9625], ["O", 0.2989, 0.1082, 0.9623], ["O", 0.6605, 0.6908, 0.819]]}, "definitions": "The barrier for holes is the channel's valence edge less the insulator's, and that for electrons is the insulator's conduction edge less the channel's. By our own rule, the glass's valence edge passes over one filled level for every 20 anions, which in oxides usually puts it 0.2 to 0.7 eV under the highest, and with nitrogen can put it further. Its conduction edge passes over up to as many empty levels that are spread over fewer than ten atoms.", "run_times": ["r²SCAN and HSE06 on the channel's crystal (4 atoms): 11 s on 16 vCPUs (Intel Xeon).", "melt, quench and vibrations of the glass with PET-MAD, 6 runs (109 atoms): 4,209 to 4,578 s each on 4 vCPUs (AMD EPYC).", "r²SCAN relaxation of the glass in the DFT code, 5 runs (109 atoms): 296 to 672 s each on 16 vCPUs (AMD EPYC, Intel Xeon).", "levels of the glass in the DFT code, once with HSE06 and twice with dielectric-dependent PBE0, 5 runs (109 atoms): 243 to 1,082 s each on 16 vCPUs (AMD EPYC, Intel Xeon).", "r²SCAN relaxation of the glass in the DFT code, with no result: 1,463 s on 16 vCPUs (AMD EPYC).", "melt and quench of the insulator on the channel with PET-MAD, 10 runs (292 atoms): 1,144 to 2,740 s each on 16 vCPUs (AMD EPYC).", "r²SCAN relaxation of the stack in the DFT code, 10 runs (382 atoms): 506 to 1,544 s each on 16 vCPUs (Intel Xeon)."]}